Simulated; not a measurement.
{"formula": "SrLaAl3O7", "space_group": "Cmm2", "property": "piezoelectric response", "method": {"name": "r²SCAN, from the Berry phases and stresses of strained cells, the Born charges and the vibrations at Γ, at 0 K", "program": "dft", "known_error": "In our tests of r²SCAN on three crystals like wurtzite, d₃₃ was 2 to 20% from the measured one, and a soft crystal's coefficients, or those whose electrons' and atoms' parts largely cancel, can be much further off."}, "notes": ["The coefficients are the independent ones of one domain, in Voigt's notation, with x along a and y in the plane of a and b. e is for a held strain, and d for a free crystal. Both change sign in the inverted crystal.", "The remaining notes are on the crystal's structure and ground state.", "The gap in r²SCAN is typically 20 to 30% too narrow, by our tests."], "caution": "Some of these results are doubtful; see the notes after them.", "structure": {"cell": {"a": 11.126, "b": 11.202, "c": 5.23}, "sites": [["Sr", "4d", 0.161, 0, 0], ["La", "4e", 0, 0.3363, 0.0176], ["Al", "4c", 0.25, 0.25, 0.5092], ["Al", "4d", 0.357, 0, 0.547], ["Al", "4e", 0, 0.1431, 0.4715], ["O", "2a", 0, 0, 0.3463], ["O", "2b", 0, 0.5, 0.6904], ["O", "4d", 0.3664, 0, 0.215], ["O", "4e", 0, 0.1496, 0.8021], ["O", "8f", 0.1238, 0.2134, 0.3189], ["O", "8f", 0.2082, 0.3742, 0.6951]], "relaxed_in": "r²SCAN", "starting_structure": "a calculated one from the Materials Project"}, "values": {"largest_longitudinal_e_C_per_m2": 0.35, "largest_longitudinal_d_pC_per_N": 3.8, "largest_shear_d_pC_per_N": 9.9, "size_of_hydrostatic_d_pC_per_N": 0.9, "largest_longitudinal_g_mV_m_per_N": 38.0, "largest_thickness_coupling_k2_percent": 0.8, "largest_shear_thickness_coupling_k2_percent": 4.5, "largest_clamped_film_e31f_C_per_m2": 0.62, "largest_harvesting_figure_GPa": 4.0, "e_C_per_m2": {"e15": 0.35, "e24": -0.51, "e31": 0.12, "e32": 0.05, "e33": 0.14}, "d_pC_per_N": {"d15": 7.6, "d24": -9.9, "d31": 0.4, "d32": -0.2, "d33": 0.7}, "elastic_constants_GPa": {"C11": 207, "C12": 71.9, "C13": 66.5, "C22": 241, "C23": 80.2, "C33": 191, "C44": 51.8, "C55": 46.1, "C66": 60.3}}, "ground_state": {"method": "r²SCAN", "program": "dft", "energy_above_hull_meV_per_atom": 2, "magnetic_order": "none"}, "notes_on_the_results": {"notes": ["The longitudinal e is largest in size along (x, y, z) = (0.00, 0.84, 0.54), at −0.35 C/m². Of that, −0.02 comes from the electrons with the atoms held, and −0.33 from the atoms' shifts, to which the vibration at 124 cm⁻¹ (65% Sr, 22% O and 13% Al, by kinetic energy) gives −0.29.", "A plate's most nearly longitudinal thickness vibration has a coupling k² of up to 0.8%, with the plate's normal along (x, y, z) = (0.73, 0.00, 0.69). Along it, the static permittivity with the cell held is 9.4, and the stiffness against stretching is 179 GPa. A shear thickness vibration's k² is up to 4.5%, with the normal along b. Its motion is along (x, y, z) = (0.00, 0.00, 1.00), with an e of 0.51 C/m² in size and a stiffness at zero field of 51.8 GPa. The static permittivity along that normal is 12.1.", "In a film that its substrate holds in the plane, the transverse coefficient e₃₁,f, which is the charge on its faces for a stretch in the plane, is up to 0.62 C/m² in size, with the film's normal along (x, y, z) = (0.00, 0.82, 0.57). With that normal, e₃₁,f is +0.62 C/m² for a stretch along (x, y, z) = (0.00, −0.57, 0.82), against +0.19 for one across that. Of the +0.62, +0.02 comes from the electrons with the atoms held, and +0.60 from the atoms' shifts, to which the vibration at 124 cm⁻¹ (65% Sr, 22% O and 13% Al, by kinetic energy) gives +0.42. The harvesting figure e₃₁,f²/ε is up to 4.0 GPa, with the normal along (x, y, z) = (0.00, 0.80, 0.60), where the film's relative permittivity is 10.8.", "In size, the largest longitudinal d is 3.8 pC/N, along (x, y, z) = (0.00, 0.83, 0.56). The largest voltage coefficient g of a plate with electrodes on its faces, which is d over the free crystal's permittivity, both along its normal, is 38.0 mV m/N, along (x, y, z) = (0.00, 0.79, 0.61). The largest shear coefficient of any cut is 9.9 pC/N in size, with the field along b, and the shear in a plane that contains the field. The hydrostatic coefficient, which is the polarisation that an equal pressure on all sides gives, is 0.9 pC/N in size. For a field along the polar axis, in whichever sense gives the larger result, the least of the three principal strain coefficients is −0.2 pC/N. That is no further from zero than its error of 0.8 pC/N, so its sign isn't settled."]}, "run_times": {"this_property": ["r²SCAN DFPT Γ-point phonons, permittivity and Born charges with their ground state (24 atoms, 24 k-points, further k-points of its own for the field's response): 52 s on 16 vCPUs (AMD EPYC).", "r²SCAN single point with Berry-phase polarisation (24 atoms, 80 k-points): 30 s on 4 vCPUs (AMD EPYC).", "r²SCAN single point with Berry-phase polarisation, 6 runs (24 atoms, 80 k-points): 12 to 15 s each on 16 vCPUs (AMD EPYC), summing to 77 s.", "Together these used 36 vCPU-minutes."]}}